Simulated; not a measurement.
{"formula": "LaPtAs", "space_group": "P6_3/mmc", "property": "Bader charges", "method": {"name": "r²SCAN, with Bader's analysis of the density", "program": "our DFT code", "known_error": "In our tests on over 100 crystals, our DFT code's and VASP's mean charges of an element differed by 0.01 e in the median, and by about 0.3 e at most, in perchlorates, where our DFT code's match a calculation with all the electrons."}, "notes": ["A Bader charge is not an oxidation state: in a salt it's usually smaller, and in an alloy it also counts how the atoms share the space.", "Our own script averages the atoms' charges, and gives any maximum of the density on a bond between two like atoms of a non-metal or metalloid to those atoms.", "Electrons between the atoms, as in an electride, count as an atom's unless the density has a maximum there.", "The values leave out spin–orbit coupling."], "values": {"mean_charges_e": {"La": 1.7, "Pt": -1.02, "As": -0.67}, "mean_basin_volumes_Å3": {"La": 20.9, "Pt": 24.6, "As": 22.2}}, "structure": {"cell": {"a": 4.376, "c": 16.307}, "sites": [["La", "2a", 0, 0, 0], ["La", "2b", 0, 0, 0.25], ["Pt", "4f", "1/3", "2/3", 0.1289], ["As", "4f", "1/3", "2/3", 0.6214]], "relaxed_in": "r²SCAN", "starting_structure": "a calculated one from the Alexandria database"}, "ground_state": {"method": "r²SCAN", "program": "our DFT code", "energy_above_hull_meV_per_atom": 0, "magnetic_order": "none"}, "run_times": {"this_property": ["Our DFT code, r²SCAN single point with Bader charges (12 atoms, 363 k-points): 16 s on 4 vCPUs (AMD EPYC)."]}}